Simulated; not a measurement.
{"formula": "Ba2LuInSe5", "space_group": "Cmc2_1", "property": "orbital make-up of the electronic states", "method": {"name": "r²SCAN+rVV10, with Löwdin's projections of the states", "program": "our DFT code", "known_error": "In our tests on 61 crystals, our DFT code and VASP agreed within 0.05 eV on a centre and 1 point on a share nine times in ten, but another choice of orbitals often changes a share by 10 to 60% of itself, and typically moves a centre by 0.1 eV, or by 0.3 for an early metal's d and 0.7 for a metal's p."}, "notes": ["Our DFT code projects the states on free atoms' orbitals, made orthogonal by Löwdin's method, and our own script averages over energy, so counts and shares are approximate.", "A shell's centre is the mean energy of the middle 80% of its filled states, over all its element's atoms, and its marks are the means around their 10% and 90% points. Its count includes its share of the bonds, so a formally empty shell has one too.", "Energies are from the valence-band top, and states are counted down to −12 eV, or −17 for Ba 5p, Lu 5d, In 5s, In 5p and Se 4p. A shell may have gaps between its marks, so its centre is a mean and needn't be a level. Weight in a distant band can pull a mark far out, and the centre too.", "The shares of the highest filled and the lowest empty state are means over any states that are degenerate with them. Those within 0.3 eV can differ, since a flatter band nearby can outweigh that state.", "The rest of the states lies in shells that aren't named, such as most elements' outer s, or in no orbital, as between the atoms. Most metals' empty p shells aren't projected on, so their neighbours' counts and shares take in part of that weight.", "The empty d shell of Ba is projected on for the shares, and not for the counts.", "The d shells of Ba and Lu are wide enough to take in part of the neighbours' states, so their weight in the filled states can be too high.", "r²SCAN puts Lu's filled 4f levels too high, so their centre is too shallow.", "The remaining notes are on the crystal's structure and ground state.", "The gap in r²SCAN+rVV10 is typically 20 to 30% too narrow, by our tests."], "values": {"filled_shells": {"Ba 5p": {"electrons_per_atom": 6.0, "centre_eV": -12.19, "lower_mark_eV": -12.9, "upper_mark_eV": -11.1}, "Lu 5d": {"electrons_per_atom": 1.9, "centre_eV": null, "lower_mark_eV": null, "upper_mark_eV": -1.0}, "Lu 4f": {"electrons_per_atom": 14.0, "centre_eV": -4.22, "lower_mark_eV": -4.3, "upper_mark_eV": -4.2}, "In 5s": {"electrons_per_atom": 1.0, "centre_eV": -5.99, "lower_mark_eV": -12.6, "upper_mark_eV": -3.8}, "In 5p": {"electrons_per_atom": 1.6, "centre_eV": null, "lower_mark_eV": null, "upper_mark_eV": -1.6}, "Se 4p": {"electrons_per_atom": 4.9, "centre_eV": -1.67, "lower_mark_eV": -3.6, "upper_mark_eV": -0.6}}, "shares_within_0.3_eV_of_the_valence_band_top_percent": {"Se 4p": 91, "Ba 5d": 3, "Lu 5d": 2, "In 5p": 1, "the rest": 2}, "shares_within_0.3_eV_of_the_conduction_band_bottom_percent": {"In 5s": 38, "Se 4p": 29, "In 5p": 8, "Ba 5d": 7, "Lu 5d": 2, "the rest": 16}, "shares_of_the_highest_filled_state_percent": {"Se 4p": 94, "Ba 5d": 1, "Lu 5d": 1, "In 5p": 1, "Lu 4f": 1, "the rest": 2}, "shares_of_the_lowest_empty_state_percent": {"In 5s": 39, "Se 4p": 25, "Ba 5d": 8, "In 5p": 7, "Lu 5d": 1, "the rest": 20}}, "structure": {"cell": {"a": 4.232, "b": 18.725, "c": 13.304}, "sites": [["Ba", "4a", 0, 0.1179, 0], ["Ba", "4a", 0, 0.1337, 0.3692], ["Lu", "4a", 0, 0.211, 0.664], ["In", "4a", 0, 0.4477, 0.2447], ["Se", "4a", 0, 0.052, 0.6304], ["Se", "4a", 0, 0.291, 0.0274], ["Se", "4a", 0, 0.3116, 0.31], ["Se", "4a", 0, 0.3547, 0.6816], ["Se", "4a", 0, 0.4949, 0.9159]], "relaxed_in": "r²SCAN+rVV10", "starting_structure": "a calculated one from the Open Quantum Materials Database"}, "ground_state": {"method": "r²SCAN+rVV10", "program": "our DFT code", "energy_above_hull_meV_per_atom": 0, "magnetic_order": "none"}, "notes_on_the_results": {"notes": ["Part of Lu 5d lies far down, among the s bands, which pull its lower mark down to −11.8 eV, and can pull its centre too, which comes out at −3.16 eV, so neither is given as a value.", "Part of In 5p lies far down, among the s bands, which pull its lower mark down to −12.6 eV, and can pull its centre too, which comes out at −5.26 eV, so neither is given as a value.", "The highest energy at which Ba 5p holds most of the states is −11.91 eV, with no empty range between that and the next filled states.", "These states are calculated without spin–orbit coupling, which would split Ba 5p, In 5p, Lu 4f and Se 4p."]}, "run_times": {"this_property": ["Our DFT code, r²SCAN+rVV10 single point with density of states, 2 runs (18 atoms, 108 k-points, 980-point k-mesh for the density of states): 3.5 to 4.8 min each on 16 vCPUs (AMD EPYC).", "Of these, the runs added for the analysis of the shells (methods run: r²SCAN+rVV10) used 76 vCPU-minutes.", "Of these, the runs added for the analysis of the band edges (methods run: r²SCAN+rVV10) used 57 vCPU-minutes.", "A calculation may also rest on runs that weren't added for it."]}}